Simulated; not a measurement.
{"formula": "Pt0.25Pd0.75S", "space_group": "P4_2/m", "property": "random alloy", "of": {"alloy": "Pt1-xPdxS", "x": 0.75}, "method": {"name": "r²SCAN on a special quasirandom cell of 128 atoms, at 0 K and without the entropy of mixing; the gap is HSE06's without spin–orbit coupling, self-consistent on one k-point, plus what a dense mesh adds in the end members, and with degenerate band edges averaged", "program": "The DFT code, and icet 4.0 for the arrangement", "known_error": "In our tests on nine compounds of Pd, Pt or Ir without moments, none an oxide, fluoride or chloride, HSE06 missed the measured gap by 0.3 eV on average, either way; in 15 alloys, mostly of tetrahedral semiconductors, its bowing was 0.2 eV off on average."}, "notes": ["The distances are means over each shared site's 4 nearest atoms.", "Pt is spread evenly over 3 kinds of site, though real atoms may prefer one."], "values": {"band_gap_eV": 0.96, "band_gap_with_spin_orbit_eV": null, "gap_type": "indirect", "valence_top_at": "Z", "conduction_bottom_at": "Γ", "least_direct_gap_eV": 1.2, "bowing_at_this_x_eV": 0.21, "end_members_gaps_in_this_structure_eV": {"PtS": 1.25, "PdS": 0.85}, "mixing_energy_meV_per_atom": -2.3, "interaction_parameter_eV_per_shared_site": -0.025, "formation_energy_eV_per_atom": -0.48, "density_g_per_cm3": 7.69, "volume_Å3_per_atom": 17.35, "volume_above_vegards_law_percent": 0.1, "mean_nearest_neighbour_distances_Å": {"Pt–S": 2.34, "Pd–S": 2.35}}, "structure": {"cell": {"a": 6.468, "c": 6.635}, "sites": [[{"Pt": 0.25, "Pd": 0.75}, "2c", 0, 0.5, 0], [{"Pt": 0.25, "Pd": 0.75}, "2e", 0, 0, 0.25], [{"Pt": 0.25, "Pd": 0.75}, "4j", 0.4689, 0.2571, 0], ["S", "8k", 0.1932, 0.3078, 0.2282]], "relaxed_in": "r²SCAN", "starting_structure": "one between the relaxed PtS and PdS, both begun in the structure of PtS, which is a calculated one from the Materials Project"}, "ground_state": {"method": "r²SCAN", "program": "dft", "energy_above_hull_meV_per_atom": 7}, "notes_on_the_results": {"notes": ["The gap with spin–orbit coupling has no value, since an end member's gap in r²SCAN is too narrow for the coupling's change to be told. Taken as it stands, the coupling's change of 0.00 eV would give 0.96 eV.", "The bowing is of the gap from Z to Γ, which is 1.25 eV in PtS and 0.91 in PdS.", "Among measured and predicted phases the hull is of PdS (P4_2/m) and PtS (P4_2/mmc), and lies 9 meV per atom below the end members in this structure, from which the mixing energy is taken.", "The structure is the supercell's average, in PtS's symmetry, and the atoms lie up to 0.03 Å from its sites. A learned potential took the relaxation's first steps, and DFT finished it.", "The formation energy is relative to fcc Pt, fcc Pd (ferromagnetic in r²SCAN, unlike the real metal; the moments lower that metal by about 10 meV per Pd atom) and orthorhombic S₈."]}, "run_times": {"this_property": ["r²SCAN single point (16 atoms, 36 k-points, spin-polarised): 3 s on one H100 GPU.", "r²SCAN single point, 2 runs (16 atoms): 4 s (48 k-points) and 12 s (128 k-points) on 4 vCPUs (AMD EPYC 9R45).", "r²SCAN relaxation (16 atoms, 96 k-points, 5 steps): 3 s on one H100 GPU.", "r²SCAN single point with band energies, 2 runs (16 atoms, 96 k-points): 20 s (bands at 87 k-points) and 30 s (bands at 11 k-points) on 4 vCPUs.", "r²SCAN+SOC single point with band energies (16 atoms, 48 k-points, bands at 11 k-points): 34 s on 4 vCPUs (Intel Xeon Platinum 8488C).", "The learned potential PET-MAD, first guess at the structure, which DFT may not use (16 atoms): 12 s on 4 vCPUs (AMD EPYC).", "r²SCAN single point, 6 runs (16 atoms): from 9 s (48 k-points, light settings) to 19 s (64 k-points) on 4 vCPUs (AMD EPYC), summing to 86 s.", "r²SCAN relaxation, 2 runs: 8 s (16 atoms, 96 k-points, 5 steps) and 2.5 min (128 atoms, 2×2×2 k-mesh, 4 steps) on 16 vCPUs (AMD EPYC).", "r²SCAN single point with band energies, 2 runs: 10 s (16 atoms, 96 k-points, bands at 87 k-points) and 34 s (128 atoms, 1 k-point, bands at 3 k-points) on 16 vCPUs (AMD EPYC).", "r²SCAN single point with band energies, 3 runs (16 atoms): from 9 s (8 k-points, bands at 5 k-points) to 11 s (96 k-points, bands at 6 k-points) on 4 vCPUs (AMD EPYC), summing to 29 s.", "The learned potential PET-MAD, relaxations of the shaken end members, with the choice of their supercell (128 atoms): 57 s on 4 vCPUs (AMD EPYC).", "HSE06 single point with band energies, 4 runs (16 atoms, bands at 5 k-points): from 33 s (54 k-points) to 34 s (8 k-points) on 16 vCPUs (AMD EPYC), summing to 2.2 min.", "icet and the learned potential PET-MAD, search for a special quasirandom structure, and its relaxation to start DFT from (128 atoms): 49 s on 4 vCPUs (AMD EPYC).", "r²SCAN+SOC single point with band energies, 2 runs (16 atoms, 8 k-points, bands at 5 k-points): 24 to 25 s each on 4 vCPUs (AMD EPYC).", "HSE06 single point with unfolded bands (128 atoms, 1 k-point, bands at 3 k-points): 52 min on 32 vCPUs (AMD EPYC).", "Together these used 30 vCPU-hours and 6 s of an H100.", "Of these, the runs added for a random alloy's supercell (methods run: r²SCAN, a learned potential, HSE06, r²SCAN+SOC) used 30 vCPU-hours and 6 s of an H100.", "A calculation may also rest on runs that weren't added for it.", "Its runs, timed or not, include those on its pure end members."]}}